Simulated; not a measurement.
{"film": "amorphous InGaZnO₄ (cooled at 270 K/ps)", "defect": "an oxygen vacancy", "method": "Plane-wave PAW DFT in VASP 6.6.1, with the potentials In_d, Ga_d_GW, Zn, O and H, at 450 eV, in a periodic amorphous cell of about 72 metal atoms, made self-consistent at the one k-point (¼, ¼, ¼). Each run begins with a rough one in PBEsol, which in a charged cell gives a BRMIX warning, as it starts from neutral atoms. Every run is a single point at a structure that r²SCAN relaxed in our DFT code, in a cell that a learned potential had quenched. A defect's structure is a minimum from a search about one site. It needn't be the lowest there, nor its charge the stable one. The cell has one defect for about 100 O, and a uniform background cancels any charge. Its O are matched to the perfect film's by the least movement, which also names any vacant site, and a distance from the defect is from the nearest of that site and its H. r²SCAN and LAK are meta-GGAs, and HSE06 is a screened hybrid. A shift is a core electron's binding energy, as XPS sees it, less its element's mean in the perfect cell. An initial-state shift has no hole, and is that of the depth of r²SCAN's 1s level, for the metals too. A shift with the hole comes from the cost in total energy of taking an electron from one atom's O 1s, In 3d, Ga 2p or Zn 2p shell and out of the cell, while the valence electrons relax, without spin, and the atoms and the other core electrons are held. That cost less the 1s level's depth is set against its mean over eight O, or two atoms of that metal, drawn at random from the perfect cell, and the difference is added to the initial-state shift. A defect's cell is aligned with the perfect one on the levels of the half of the atoms that lie furthest from the defect. The atoms described are any hydroxyl's O, the nearest metal to any H on metal and, where electrons are trapped, the nearby metal or pair of metals whose spheres gain most s electrons in r²SCAN. Beside an H, those must also match the metals that hold the electrons in our DFT code. If that leaves no O or no metal, the most changed one is added, which is that within 4 Å whose 1s level the defect moves most, up or down. In, Ga and Zn count as bonded to O within 2.65, 2.35 and 2.5 Å, and to H within 2.45, 2.2 and 2.25, and H to O within 1.3.", "film's_making": "The film is modelled by 8 cubic, periodic and stoichiometric cells of 168 atoms, with no surface and no hydrogen of their own. A learned potential cooled each from a melt, at 270 K/ps from 1,900 to 700 K, at no pressure. r²SCAN relaxed the cells to zero pressure, though a cube keeps a shear stress of about 1 GPa, and aged them: it put a vacancy (neutral, and +2) or a proton at each O, or a hydride beside each metal atom, relaxed, undid that and relaxed again, and kept any form that was over 0.04 eV lower with no O–O or metal–metal bond. A wider search can still find lower ones. A sputtered or ALD film isn't made so, and its structure may differ.", "known_errors": "An initial-state shift can have the wrong sign beside a defect: in our first 450 or so defects, r²SCAN's hole added 0.4 to 1.0 eV at a hydroxyl, and took 0.3 to 1.0 eV from a metal with trapped electrons, 0.2 ± 0.1 from a hydride's metal and 0.1 ± 0.2 from an O beside a vacancy. Beside a charged defect that was alone, with no free carriers, the shifts would be roughly 0.2 eV higher for each positive charge and lower for each negative one, which can be 100% of them, and that isn't added. The few drawn atoms leave the zero of the shifts with a hole unsure by about 0.04 eV, or 8% of a shift of 0.5 eV. In five defects' cells, a cutoff of 600 eV or four k-points moved r²SCAN's shifts by at most 0.01 eV, or 2% of their mean size. Between gases, such shifts were within about 5% of those of PySCF with all electrons, though each metal had only two or three gases. No larger cell was tried, and no second code has repeated a film.", "lab_check": "Against hydroxyls' measured O 1s shifts in eight crystalline hydroxides and oxyhydroxides, r²SCAN's were 14% (0.16 eV) off on average, mostly too small, which passes our bar of 25%. LAK's and HSE06's were 12% off. In amorphous InGaZnO₄, ZnGa₂O₄ and ZnAl₂O₄, seven separations of O 1s from a metal's line, less the same in that metal's own oxide, were 92% (0.23 eV) off in r²SCAN, which misses that bar, though the sources themselves scatter by 0.1 to 0.3 eV. The shifts of metal–metal bonds in GaSe and InSe had the right sign and were 33% too small, but are too few for a test. No shift at a vacancy or a hydride was checked.", "series": "XPS shifts: oxygen vacancies in amorphous InGaZnO₄ (cooled at 270 K/ps)", "cell": {"name": "cell 2, site 133", "atoms_with_no_defect": "In24 Ga24 Zn24 O96", "side_Å": 13.05, "film's_density_g/cm³": 5.75}, "charge": "0", "metals_about_the_vacant_site_in_the_perfect_film": "InGaZn2", "atoms_within_4_Å_of_the_defect_or_described_below,_by_their_numbers_in_this_cell,_xyz_in_Å": "the vacant site: 0.00 0.00 0.00; Zn 51: -0.94 0.81 1.11; Zn 56: 0.71 -1.32 0.73; Ga 46: -1.19 -0.68 -0.96; O 142: 1.67 -0.51 -0.73; O 81: 0.60 0.28 2.19; In 1: 1.17 1.77 -1.07; O 114: 0.00 2.50 0.57; O 127: -0.69 -2.50 -0.33; O 118: -0.49 -1.41 -2.61; O 140: -0.59 1.70 -2.52; O 85: -2.82 0.09 -1.52; In 15: 1.74 -0.95 -2.77; Zn 57: 3.42 -0.13 0.05; O 73: 2.94 1.71 0.50; O 77: -2.67 0.82 2.06; O 165: 1.71 -2.23 2.10; In 23: 1.72 2.12 2.24; Zn 61: 0.51 -1.11 3.48; O 98: 2.40 1.17 -2.69; Ga 38: -0.29 -3.34 -2.12; In 22: -3.86 0.91 0.21", "about_this_form": ["In r²SCAN this form's highest filled level lies 0.3 to 0.7 eV under the conduction edge. ", "The film doesn't go back once this defect is undone, so its changes include a lasting rearrangement."], "atoms": [{"line": "O 1s of atom 165", "is": "the most changed O within 4 Å", "neighbours_(and_how_many_O_each_metal_has)": "Zn at 1.88 Å (4 O), Zn at 1.92 Å (4 O), Zn at 1.98 Å (4 O), Zn at 2.14 Å (5 O)", "from_the_defect_Å": 3.51, "in_the_perfect_film": "Zn at 1.91 Å (4 O), Zn at 1.92 Å (4 O), Zn at 1.97 Å (4 O), Zn at 2.08 Å (4 O)", "moved_from_there_Å": 0.08, "initial-state_shift_in_r²SCAN_eV": -0.21, "of_which_the_change_from_the_perfect_film_eV": -0.65, "shift_with_the_hole_eV": {"r²SCAN": -0.3, "LAK": -0.36, "HSE06": -0.36}}, {"line": "Ga 2p of atom 46", "is": "a metal with a share of the trapped electrons", "neighbours": "O at 1.89, 1.93 and 1.98 Å; nearest metal Zn at 2.56 Å", "from_the_defect_Å": 1.68, "in_the_perfect_film": "O at 1.79, 1.87, 1.89 and 1.89 Å; nearest metal Zn at 2.79 Å", "moved_from_there_Å": 0.27, "s_electrons_gained_in_r²SCAN": 0.1, "initial-state_shift_in_r²SCAN_eV": 0.16, "of_which_the_change_from_the_perfect_film_eV": -0.17, "shift_with_the_hole_eV": {"r²SCAN": -0.55, "LAK": -0.56, "HSE06": -0.65}}, {"line": "Zn 2p of atom 51", "is": "a metal with a share of the trapped electrons", "neighbours": "O at 1.95, 1.97 and 2.01 Å; nearest metal Ga at 2.56 Å", "from_the_defect_Å": 1.66, "in_the_perfect_film": "O at 1.90, 1.98, 2.02 and 2.05 Å; nearest metal In at 2.98 Å", "moved_from_there_Å": 0.59, "s_electrons_gained_in_r²SCAN": 0.06, "initial-state_shift_in_r²SCAN_eV": 0.38, "of_which_the_change_from_the_perfect_film_eV": 0.05, "shift_with_the_hole_eV": {"r²SCAN": -0.38, "LAK": -0.43, "HSE06": -0.47}}], "other_atoms_within_4_Å": {"columns": "the atom (and its neighbours), its distance from the defect in Å, its initial-state shift in r²SCAN, and the change in that from the perfect film, in eV", "rows": ["Zn 56 (4 O) 1.67 0.35 0.13", "O 142 (In2Zn2, was InZn2) 1.89 0.10 0.56", "O 81 (InZn3, was InGaZn2) 2.29 -0.29 -0.63", "In 1 (6 O) 2.37 0.07 -0.14", "O 114 (In3Zn) 2.56 0.03 -0.19", "O 127 (InGa2Zn) 2.62 -0.14 -0.47", "O 118 (In2Ga2) 3.01 0.22 -0.33", "O 140 (In2Ga) 3.10 -0.22 -0.19", "O 85 (InGa2Zn, was InGaZn) 3.20 -0.01 -0.23", "In 15 (6 O) 3.41 0.14 0.19", "Zn 57 (4 O, was 5 O) 3.42 -0.05 0.30", "O 73 (In2Zn2) 3.44 -0.26 0.01", "O 77 (InGaZn2) 3.47 0.09 -0.28", "In 23 (6 O) 3.53 -0.36 -0.23", "Zn 61 (5 O, was 4 O) 3.69 -0.27 -0.06", "O 98 (In2Zn, was In2Zn2) 3.79 -0.83 -0.37", "Ga 38 (5 O) 3.97 -0.20 -0.09", "In 22 (6 O) 3.97 0.15 0.01"]}, "initial-state_shifts_in_r²SCAN_of_the_cell's_95_O": {"mean_change_from_the_perfect_film_of_the_11_within_4_Å_eV": -0.25, "greatest_eV": {"here": 1.04, "at_the_same_sites_in_the_perfect_film": 0.89}, "number_over_+0.8_eV": {"here": 2, "at_the_same_sites_in_the_perfect_film": 3}}, "mean_seconds_for_one_hole_on_16_vCPUs,_with_the_last_two_starting_from_r²SCAN's_orbitals": {"the start in PBEsol": 282, "r²SCAN": 466, "LAK": 461, "HSE06": 2776}, "run_times": ["r²SCAN ground state, with core levels and field gradients, in VASP, 2 runs (167 to 168 atoms): 674 to 799 s each on 16 vCPUs (AMD EPYC).", "single points with a core hole in r²SCAN, then LAK, then HSE06, in VASP, 3 runs (167 atoms): 3,663 to 4,616 s each on 16 vCPUs (AMD EPYC).", "LAK ground state, with core levels and field gradients, in VASP (167 atoms): 580 s on 16 vCPUs (Intel Xeon).", "HSE06 ground state, with core levels and field gradients, in VASP (167 atoms): 3,300 s on 16 vCPUs (AMD EPYC)."]}